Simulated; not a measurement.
{"title": "First ligand exchange, on hydroxylated α-Al₂O₃(0001), with 15.3 bridging OH per nm²: HfI₄ binds at O–H and loses I as HI", "sort": "first ligand exchange", "process": "Steps of this sort occur in a precursor's half-cycle of atomic layer deposition. These molecules and this surface are one of many combinations that were calculated for comparison, and need not be a working process.", "equation": "O–H* + HfI₄ → O–HfI₃* + HI", "notation": "A star marks what is bound to the surface.", "surface": "hydroxylated α-Al₂O₃(0001), with 15.3 bridging OH per nm²", "molecules": ["HfI₄, hafnium tetraiodide", "HI, hydrogen iodide"], "series": [{"series": "on several surfaces: HfI₄ binds at X–H and loses I as HI", "what_changes": "the surface", "here": "hydroxylated α-Al₂O₃(0001), with 15.3 bridging OH per nm²"}, {"series": "on hydroxylated α-Al₂O₃(0001), with 15.3 bridging OH per nm²: MI₄ binds at O–H and loses I as HI", "what_changes": "the central atom M", "here": "Hf"}, {"series": "on hydroxylated α-Al₂O₃(0001), with 15.3 bridging OH per nm²: HfL₄ binds at O–H and loses L as HL", "what_changes": "the ligand L", "here": "I"}], "method": {"slab": "The slab was cut from the bulk crystal, with 4 Al–O₃–Al layers, of which the lowest is held. Each outer Al was replaced by three H. Its back is bare and relaxed. The cell has r²SCAN+rVV10's own lattice constants. For this record DFT relaxed all but the 35 held atoms of the slab's 154 (Al₄₉H₂₁O₈₄), in a periodic cell of 12.58 by 12.58 Å at 120° (1.37 nm²) that is 25 Å high.", "dft": "Plane-wave PAW DFT in our DFT code, with a cutoff of 540 eV (around which the plane waves fade out), the Γ point alone, Gaussian smearing of 0.01 eV and a dipole correction. Each gas is one molecule in a box, at the same cutoff. Structures were converged on r²SCAN+rVV10's own forces, to 0.03 eV/Å unless a doubt says otherwise, by our optimiser, in which a learned potential only chooses the next point. Each energy is then a single point with a search for lower electronic states, magnetic ones included. The values in HSE06-D3(BJ), rev-vdW-DF2, RPBE and ωB97M-V are such single points on r²SCAN+rVV10's structures, and not those methods' own minima or saddles. RPBE has no dispersion term, so can put a state that dispersion binds, as it does a large adsorbed molecule, far too high.", "search": "Paths were searched with the potential PET-MAD (PET-MAD-S 1.6, learned from r²SCAN without spin), with D3(BJ) added. From 28 choices of reacting atoms it relaxed 276 poses with the bonds half made, tried to climb from 40 of them to saddles, and drove the bonds from 20 other starts, and found 16 paths, repeats included. The choices were of these sorts: at an OH bonded to two Al, with that group's own hydrogen; at an OH bonded to two Al, with the proton of a neighbour, an OH bonded to two Al; at an OH bonded to two Al, with that group's own hydrogen, from a start that also touches an OH bonded to two Al. A second learned potential made 176 further searches for saddles and relaxed 200 poses of the adsorbed gas. 7 of the lowest paths were then tried in DFT. The record gives one that runs downhill from the gas if there is one, and otherwise the lowest, preferring those without side reactions. Each saddle has a negative curvature in DFT, and was followed down on both sides. A lower path, or another reaction altogether, may exist. Any barrier between the gas and the path's start wasn't searched for in DFT.", "zero_point_terms": "They are harmonic, from the vibrations of 12 atoms at and around the reacting bonds, with all the others held. Each is for r²SCAN+rVV10's own states, and needn't suit a method whose value is between others.", "warnings": "The optimiser's points go through the program's interface for dynamics, which can warn of a trajectory's energy whenever the search jumps to an unrelated structure. A real change of electronic state at a given structure shows against its single point, and is then listed as a doubt."}, "known_errors": ["This sort of step missed our check against measurements. Against 4 measured apparent activation energies, of silanes with silica's OH and of water with Al–CH₃, with zero-point terms added, r²SCAN+rVV10 was off by 0.27 eV on average (31% of their mean size), and too low in 2. On the same structures the error was 0.26 eV (30%) in HSE06-D3(BJ), 0.28 eV (33%) in rev-vdW-DF2, 0.48 eV (56%) in RPBE. Of 5 differences over 0.3 eV between those cases, r²SCAN+rVV10 had the right sign in 3, and was off by 0.45 eV (55%) on average. One reference was measured in supercritical CO₂, and one is our slope through two measured rates. No barrier of a metal precursor, or on a nitride, was checked. As a rough test of energies, one molecule's ligand exchanges in r²SCAN+rVV10 released this share of a whole cycle's measured heat, which includes the film's condensation: 72% for Al₂O₃.", "In 97 random steps of this kind, searched with one potential, a second search with twice the tries found a path more than 0.1 eV lower, or one with no barrier, in 16, where barriers averaged 0.9 eV. Three slower ones hadn't ended, and neither search can find a mechanism that wasn't among its routes.", "On our structures, mostly of non-metals, VASP's single points repeated 133 of r²SCAN+rVV10's barriers to 0.008 eV on average (1% of their mean size), and 159 reaction energies to 0.012 eV (1%). A finer k-mesh moved such values by under 0.01 eV on average (under 1%), and by 0.17 eV at most.", "Energies are electronic ones, extrapolated to no smearing, with no zero-point, thermal or entropy terms and no spin–orbit coupling. They hold for this slab and coverage, and the slab's size wasn't varied for this case."], "doubts": ["Some of these results are doubtful; see the notes after them."], "reacting_bonds": {"site_and_mechanism": "at an OH bonded to two Al, with that group's own hydrogen, from a start that also touches an OH bonded to two Al", "bonds_to_form": ["H140–I156", "Hf155–O119"], "bonds_to_break": ["O119–H140"], "pairs_that_the_search_drew_together": ["Hf155–O127"], "bonds_free_to_break_or_stay": ["Hf155–I156"]}, "outcome": "One saddle was found on the path.", "values": [{"quantity": "barrier", "definition": "The energy of the saddle less that of the adsorbed complex. The path itself starts 0.65 eV above the latter, and no barrier between those two was calculated.", "eV": null}, {"quantity": "saddle's energy from the gas", "definition": "The energy of the saddle less that of the reactants apart. It's negative where the saddle lies below the gas's level.", "eV": null}, {"quantity": "reverse barrier", "definition": "The energy of the saddle less that of the path's end.", "eV": null}, {"quantity": "adsorption energy", "definition": "The energy of the adsorbed complex less that of the reactants apart. It's negative where the gas binds, before it reacts. Only places near the reacting sites were searched.", "eV": {"r²SCAN+rVV10": -2.79, "HSE06-D3(BJ)": -3.44, "rev-vdW-DF2": -2.5, "RPBE": -0.49, "ωB97M-V": -3.13}, "agreement": "The slab's 4 methods with dispersion agree on the sign, and span 0.94 eV, or 34% of r²SCAN+rVV10's value. RPBE, without dispersion, has the same sign as r²SCAN+rVV10.", "zero_point_term_to_add_eV": {"r²SCAN+rVV10": 0.01}}, {"quantity": "reaction energy", "definition": "The energy of the products apart less that of the reactants apart. It's negative where the step releases energy. The surface after was relaxed from this path's end, and may not be in its lowest form.", "eV": {"r²SCAN+rVV10": -1.51, "HSE06-D3(BJ)": -1.92, "rev-vdW-DF2": -1.35, "RPBE": -0.18, "ωB97M-V": -1.77}, "agreement": "The slab's 4 methods with dispersion agree on the sign, and span 0.57 eV, or 38% of r²SCAN+rVV10's value. RPBE, without dispersion, has the same sign as r²SCAN+rVV10.", "zero_point_term_to_add_eV": {"r²SCAN+rVV10": -0.18}}, {"quantity": "reaction energy to the lowest product found", "definition": "The same equation's energy, to the lowest product of a separate search over sites and conformers, which a learned potential proposed and DFT relaxed. No path to that product was calculated. This case's series take this value. Its route or site, before it relaxed: with the Hf set on three O of the face's, in a search over the places beside its anchor. In it O121 is bonded to Al107, Hf155 and Al100; Hf155 is bonded to O121, O128, O114, I158, I159 and I156.", "eV": {"r²SCAN+rVV10": -2.14, "HSE06-D3(BJ)": -2.57, "rev-vdW-DF2": -1.92, "RPBE": -0.63, "ωB97M-V": -2.45}, "agreement": "The slab's 4 methods with dispersion agree on the sign, and span 0.65 eV, or 30% of r²SCAN+rVV10's value. RPBE, without dispersion, has the same sign as r²SCAN+rVV10."}, {"quantity": "reaction energy before anything leaves", "definition": "The energy of the path's end less that of the reactants apart.", "eV": {"r²SCAN+rVV10": -1.93, "HSE06-D3(BJ)": -2.46, "rev-vdW-DF2": -1.74, "RPBE": -0.17, "ωB97M-V": -2.17}, "agreement": "The slab's 4 methods with dispersion agree on the sign, and span 0.72 eV, or 37% of r²SCAN+rVV10's value. RPBE, without dispersion, has the same sign as r²SCAN+rVV10.", "zero_point_term_to_add_eV": {"r²SCAN+rVV10": -0.16}}, {"quantity": "desorption energy of what leaves", "definition": "The energy of the products apart less that of the path's end. It includes the surface's relaxation afterwards, and no barrier to it was searched for.", "eV": {"r²SCAN+rVV10": 0.42, "HSE06-D3(BJ)": 0.54, "rev-vdW-DF2": 0.4, "RPBE": -0.01, "ωB97M-V": 0.4}, "agreement": "The slab's 4 methods with dispersion agree on the sign, and span 0.14 eV, or 33% of r²SCAN+rVV10's value.", "zero_point_term_to_add_eV": {"r²SCAN+rVV10": -0.02}}], "notes": ["No rate is given, since the barrier or the vibrations that were calculated don't support one."], "states": {"about": "All of these are r²SCAN+rVV10's, unless a key names another method. An atom's number is its place in the cell, and a bonded neighbour is any atom within about 1.3 times the sum of the covalent radii, which at a saddle can be a mere contact. Energies count from the surface before the step, with any arriving gas far away. An imaginary wavenumber is from DFT's curvature along a direction that the optimiser's model gave, so its size is a lower limit. Stiff vibrations are the harmonic ones above 1300 cm⁻¹, of the atoms around the reacting bonds alone. A slab's gap and edges are those of the whole thin slab at its k-points, surface states and underside included, so they aren't the material's own. Where a molecule has no bound empty level, its LUMO is a state of its box. The dipole is the whole cell's, and is positive where its positive end is on top.", "in_order": [{"state": "the surface before the step", "is": "a minimum", "lengths_Å": {"O119–H140": 0.96}, "stiff_vibrations_per_cm": [3615, 3838], "bonded_neighbours_Å": {"O119": "H140 0.96, Al108 1.83, Al105 1.94", "O127": "H150 0.97, Al108 1.82, Al99 1.93", "H140": "O119 0.96"}, "bader_charges_e": {"O119": -1.43, "O127": -1.5, "H140": 0.56}, "gap_eV": {"r²SCAN+rVV10": 5.0, "HSE06-D3(BJ)": 5.69}, "band_edges_from_the_vacuum_eV": {"r²SCAN+rVV10": {"highest_filled": -5.57, "lowest_empty": -0.57}, "HSE06-D3(BJ)": {"highest_filled": -6.32, "lowest_empty": -0.63}}, "dipole_e_Å": 0.84}, {"state": "the arriving gas", "is": "a molecule of HfI₄", "lengths_Å": {"Hf155–I156": 2.66}, "bonded_neighbours_Å": {"Hf155": "I158 2.66, I157 2.66, I159 2.66, I156 2.66", "I156": "Hf155 2.66"}, "bader_charges_e": {"Hf155": 2.0, "I156": -0.5}, "homo_lumo_gap_eV": {"r²SCAN+rVV10": 3.94, "HSE06-D3(BJ)": 4.58}}, {"state": "the adsorbed complex", "is": "a minimum off the path, the lowest that was found with the gas whole, which may lie at another site", "energy_eV": -2.79, "lengths_Å": {"Hf155–I156": 2.95, "Hf155–O121": 2.21, "Hf155–O128": 2.25}, "stiff_vibrations_per_cm": [3637, 3807], "bonded_neighbours_Å": {"O121": "H141 0.99, Al107 1.92, Al100 2.01, Hf155 2.21", "O128": "H151 0.99, Al109 1.92, Al100 2.02, Hf155 2.25", "Hf155": "O121 2.21, O128 2.25, O114 2.28, I157 2.86, I159 2.90, I156 2.95, I158 2.96", "I156": "Hf155 2.95"}, "bader_charges_e": {"O121": -1.47, "O128": -1.47, "Hf155": 2.37, "I156": -0.6, "sum over the atoms from the gas": -0.01}, "gap_eV": {"r²SCAN+rVV10": 2.56, "HSE06-D3(BJ)": 3.29}, "dipole_e_Å": -0.76, "other_bonds_since_the_reactants": "O114–Hf155, O121–Hf155 and O128–Hf155 formed"}, {"state": "the path's start", "is": "a minimum", "energy_eV": -2.14, "lengths_Å": {"H140–I156": 3.63, "Hf155–O119": 2.27, "O119–H140": 0.98, "Hf155–O127": 2.37, "Hf155–I156": 2.92}, "other_bonds_since_the_reactants": "O122–Hf155 formed"}, {"state": "the saddle", "is": "a saddle", "energy_eV": -1.11, "lengths_Å": {"H140–I156": 1.8, "Hf155–O119": 1.99, "O119–H140": 1.47, "Hf155–O127": 2.2, "Hf155–I156": 3.87}, "angles_deg": {"O119–H140–I156": 171, "Hf155–I156–H140": 34, "H140–O119–Hf155": 96, "I156–Hf155–O119": 57}, "imaginary_wavenumber_per_cm": 568, "stiff_vibrations_per_cm": [3377], "bonded_neighbours_Å": {"O119": "Al108 1.93, Hf155 1.99", "O127": "H150 0.99, Al108 1.89, Al99 2.17, Hf155 2.20", "H140": "I156 1.80", "Hf155": "O119 1.99, O127 2.20, O122 2.30, I158 2.80, I157 2.82, I159 2.88", "I156": "H140 1.80"}, "bader_charges_e": {"O119": -1.37, "O127": -1.46, "H140": 0.24, "Hf155": 2.4, "I156": -0.31}, "gap_eV": {"r²SCAN+rVV10": 3.25, "HSE06-D3(BJ)": 3.98}, "dipole_e_Å": -0.74, "other_bonds_since_the_reactants": "O122–Hf155 formed, and Al105–O119 parted"}, {"state": "the path's end", "is": "a minimum", "energy_eV": -1.93, "lengths_Å": {"H140–I156": 1.64, "Hf155–O119": 1.95, "O119–H140": 3.98, "Hf155–O127": 2.22, "Hf155–I156": 5.31}, "stiff_vibrations_per_cm": [1992, 3417], "bonded_neighbours_Å": {"O119": "Al108 1.85, Al105 2.06, Hf155 1.95", "O127": "H150 0.98, Al108 1.89, Al99 2.14, Hf155 2.22", "H140": "I156 1.64", "Hf155": "O119 1.95, O127 2.22, O122 2.29, I158 2.79, I157 2.83, I159 2.87", "I156": "H140 1.64"}, "bader_charges_e": {"O119": -1.45, "O127": -1.46, "H140": -0.01, "Hf155": 2.4, "I156": -0.02}, "gap_eV": {"r²SCAN+rVV10": 3.59, "HSE06-D3(BJ)": 4.34}, "dipole_e_Å": -0.46, "other_bonds_since_the_reactants": "O122–Hf155 formed"}, {"state": "the surface after the step", "is": "a minimum", "lengths_Å": {"Hf155–O119": 1.95, "Hf155–O127": 2.22}, "stiff_vibrations_per_cm": [3424], "bonded_neighbours_Å": {"O119": "Al108 1.85, Al105 2.06, Hf155 1.95", "O127": "H150 0.98, Al108 1.89, Al99 2.13, Hf155 2.22", "Hf155": "O119 1.95, O127 2.22, O122 2.32, I157 2.79, I158 2.80, I159 2.87"}, "bader_charges_e": {"O119": -1.46, "O127": -1.46, "Hf155": 2.4}, "gap_eV": {"r²SCAN+rVV10": 3.63, "HSE06-D3(BJ)": 4.37}, "band_edges_from_the_vacuum_eV": {"r²SCAN+rVV10": {"highest_filled": -6.61, "lowest_empty": -2.98}, "HSE06-D3(BJ)": {"highest_filled": -7.01, "lowest_empty": -2.64}}, "dipole_e_Å": -0.47, "other_bonds_since_the_reactants": "O122–Hf155 formed"}, {"state": "the leaving gas", "is": "a molecule of HI", "lengths_Å": {"H140–I156": 1.61}, "stiff_vibrations_per_cm": [2320], "bonded_neighbours_Å": {"H140": "I156 1.61", "I156": "H140 1.61"}, "bader_charges_e": {"H140": -0.06, "I156": 0.06}, "homo_lumo_gap_eV": {"r²SCAN+rVV10": 5.62, "HSE06-D3(BJ)": 6.2}}]}, "structures": {"about": "Positions in Å of the reacting groups and the atoms that hold them, with the vacuum along +z. The slab is periodic in its plane, so two bonded atoms may be printed a cell apart. The minima and saddles are r²SCAN+rVV10's.", "the path's start": "Al99 -3.61 11.41 11.36; Al105 -2.72 6.70 11.39; Al108 -1.74 9.34 11.60; O119 -2.83 8.40 12.77; O122 -0.34 8.89 12.73; O127 -2.06 10.74 12.76; H140 -3.67 8.91 12.74; H150 -1.37 11.43 12.73; Hf155 -1.62 9.21 14.51; I156 -3.01 6.95 15.72; I157 -3.93 10.59 15.69; I158 0.58 7.80 15.69; I159 -0.29 11.47 15.66", "the saddle": "Al99 -3.62 11.43 11.39; Al105 -2.70 6.64 11.31; Al108 -1.82 9.30 11.68; O119 -2.76 8.47 13.15; O122 -0.29 8.97 12.71; O127 -2.03 10.84 12.74; H140 -3.62 7.82 14.15; H150 -1.32 11.51 12.63; Hf155 -1.68 9.51 14.46; I156 -4.43 7.00 15.54; I157 -3.75 10.85 15.83; I158 -0.46 7.37 15.79; I159 0.13 11.36 15.71", "the path's end": "Al99 -3.63 11.41 11.36; Al105 -2.71 6.73 11.43; Al108 -1.79 9.30 11.58; O119 -2.80 8.29 12.77; O122 -0.32 8.92 12.72; O127 -2.12 10.75 12.74; H140 -5.01 7.06 15.84; H150 -1.40 11.42 12.75; Hf155 -1.97 9.18 14.30; I156 -5.33 5.46 16.05; I157 -4.33 9.58 15.80; I158 -1.02 7.04 15.81; I159 -0.53 11.20 15.74"}, "notes_on_the_results": {"doubts": ["The path's start lies 0.65 eV above the adsorbed complex. No path up to it was converged, so a higher saddle may lie there. Or a much easier way may start from that complex.", "Another proposed path, which might be lower, came to nothing in DFT. It reacted in another way first."]}, "run_times": ["search for the step's paths with the learned potential PET-MAD and D3(BJ) (159 atoms): 9,393 s on 16 vCPUs (AMD EPYC).", "first guesses at the step's saddles with the learned potential PET-MAD and D3(BJ) (159 atoms): 482 s on 16 vCPUs (Intel Xeon).", "searches for saddles and their ends with a learned potential, and not DFT, 3 runs (159 atoms): 19 to 393 s each on one shared H100.", "turning groups about their bonds, with no energies: 3 s on 4 vCPUs (AMD EPYC).", "relaxations with a learned potential, and not DFT, 2 runs (157 to 159 atoms): 9 to 49 s each on one shared H100.", "checks of the proposed structures with the learned potential PET-MAD and D3(BJ), 2 runs (159 atoms): 31 to 728 s each on 8 vCPUs (AMD EPYC).", "r²SCAN+rVV10 relaxation in our DFT code, with the learned potential PET-MAD choosing the steps, 11 runs (154 to 159 atoms): 34 to 244 s each on 16 vCPUs (AMD EPYC, Intel Xeon).", "r²SCAN+rVV10 single point in our DFT code, with a search for lower electronic states, 14 runs (154 to 159 atoms): 48 to 135 s each on 16 vCPUs (AMD EPYC, Intel Xeon).", "r²SCAN+rVV10 relaxation of a molecule in our DFT code, with the learned potential PET-MAD choosing the steps, 2 runs (2 to 5 atoms): 15 to 19 s each on 8 vCPUs (AMD EPYC, Intel Xeon).", "r²SCAN+rVV10 single point of a molecule in our DFT code, with a search for lower electronic states, 2 runs (2 to 5 atoms): 40 to 51 s each on 8 vCPUs (AMD EPYC, Intel Xeon).", "r²SCAN+rVV10 search for saddles and their ends in our DFT code, with the learned potential PET-MAD choosing the steps (159 atoms): 3,236 s on 16 vCPUs (AMD EPYC).", "search for the lowest product with the learned potential PET-MAD and D3(BJ) (159 atoms): 621 s on 16 vCPUs (Intel Xeon).", "relaxations with the learned potential PET-MAD and D3(BJ) (157 atoms): 153 s on 16 vCPUs (Intel Xeon).", "rev-vdW-DF2 single point in our DFT code, with a search for lower electronic states, 2 runs (154 to 157 atoms): 30 to 73 s each on 16 vCPUs (AMD EPYC, Intel Xeon).", "RPBE single point in our DFT code, with a search for lower electronic states, 2 runs (154 to 157 atoms): 27 to 44 s each on 16 vCPUs (AMD EPYC, Intel Xeon).", "HSE06-D3(BJ) single point in our DFT code, with a search for lower electronic states, 2 runs (154 to 157 atoms): 18 to 20 s each on one H100.", "ωB97M-V single point in our DFT code, with a search for lower electronic states (157 atoms): 28 s on one H100.", "rev-vdW-DF2 single point of a molecule in our DFT code, with a search for lower electronic states, 2 runs (2 to 5 atoms): 22 to 38 s each on 8 vCPUs (AMD EPYC, Intel Xeon).", "RPBE single point of a molecule in our DFT code, with a search for lower electronic states, 2 runs (2 to 5 atoms): 13 to 17 s each on 8 vCPUs (Intel Xeon).", "HSE06-D3(BJ) single point of a molecule in our DFT code, with a search for lower electronic states (5 atoms): 8 s on one H200.", "ωB97M-V single point of a molecule in our DFT code, with a search for lower electronic states (5 atoms): 12 s on one H200.", "HSE06-D3(BJ) single point of a molecule in our DFT code, with a search for lower electronic states (2 atoms): 27 s on 8 vCPUs (Intel Xeon).", "ωB97M-V single point of a molecule in our DFT code, with a search for lower electronic states (2 atoms): 85 s on 8 vCPUs (Intel Xeon).", "ωB97M-V single point in our DFT code, with a search for lower electronic states (154 atoms): 21 s on one H200.", "rev-vdW-DF2 single points on 4 structures in our DFT code, with a search for lower electronic states (159 atoms): 405 s on 16 vCPUs (Intel Xeon).", "RPBE single points on 4 structures in our DFT code, with a search for lower electronic states (159 atoms): 186 s on 16 vCPUs (Intel Xeon).", "HSE06-D3(BJ) single points on 4 structures in our DFT code, with a search for lower electronic states (159 atoms): 57 s on one H100.", "ωB97M-V single points on 4 structures in our DFT code, with a search for lower electronic states (159 atoms): 107 s on one H100.", "r²SCAN+rVV10 force constants by finite differences in our DFT code, 5 runs (154 to 159 atoms): 410 to 803 s each on 16 vCPUs (AMD EPYC).", "r²SCAN+rVV10 force constants by finite differences in our DFT code, 2 runs (2 to 5 atoms): 48 to 142 s each on 8 vCPUs (AMD EPYC, Intel Xeon)."]}